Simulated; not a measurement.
{"formula": "KPd2O3", "space_group": "R-3m", "property": "lattice thermal conductivity", "of": {"temperature_K": 600}, "method": {"name": "the phonons' Boltzmann equation with three-phonon, four-phonon and isotope scattering, and wave-like tunnelling between branches, on forces from r²SCAN", "program": "The DFT code, phono3py 4.13 and FourPhonon 1.3, with our own scripts for the force constants", "known_error": "In our test of r²SCAN near 300 K on 44 crystals that are bonded in three dimensions, it lay typically 13% above single crystals' measured values and 50% above polycrystals', and one in ten was off by a factor of 2."}, "notes": ["The conductivity is a mean over directions, for the perfect lattice as it is at 0 K, whether or not that survives to this temperature.", "The force constants were fitted to the forces in 90 randomly displaced supercells, with Born charges found by perturbation theory with r²SCAN.", "The strongest bonds set the cubic forces' share, which says little of a loosely held atom.", "The carriers' medians are weighted by the heat that each mode carries, and that of the free path needn't be the product of the other two. These medians follow whichever modes still carry the heat, so more scattering can raise them.", "The carriers' speed along a direction is only its part that way, and the figures that name no direction are of the mean.", "Branches are counted from the lowest at each wavevector.", "The phonons' mesh has 729 wavevectors, and a listed mode's share of the heat is that of all its equivalent wavevectors together. The modes nearest Γ also stand for the longer waves that the mesh misses, so their shares, and those of the lowest frequencies, depend on the mesh. The four-phonon rates are sampled at random, so the lifetime and share of a mode that is scattered mostly that way can be far off.", "Tunnelling between branches is in the conductivity, and is left out of the shares of the heat and of the medians.", "An element's sites are numbered in the order in which the structure lists them.", "Wavevectors q are in the reciprocal axes of the conventional cell."], "caution": "The crystal's structure or ground state is in some doubt; see the notes after the results.", "structure": {"cell": {"a": 6.127, "c": 18.382}, "sites": [["K", "6c", 0, 0, 0.1706], ["Pd", "3a", 0, 0, 0], ["Pd", "9e", 0.5, 0, 0], ["O", "18h", 0.1668, 0.8332, 0.7213]], "relaxed_in": "r²SCAN", "starting_structure": "a measured one from the Crystallography Open Database"}, "values": {"conductivity_W_per_m_K": 4.1, "conductivity_by_axis_W_per_m_K": {"a": 5.4, "b": 5.4, "c": 1.4}, "isotopically_pure_conductivity_W_per_m_K": 4.1, "conductivity_in_100_nm_grains_W_per_m_K": 3.3, "conductivity_by_axis_within_one_100_nm_grain_W_per_m_K": {"a": 4.4, "b": 4.4, "c": 1.0}, "frequency_below_which_heat_is_carried_in_100_nm_grains_cm-1": {"50%": 93, "90%": 279}, "percent_of_heat_by_the_lowest_three_branches_in_100_nm_grains": 52, "lattice_thermal_diffusivity_mm2_per_s": 1.7, "isochoric_heat_capacity_MJ_per_m3_K": 2.34, "heat_carriers": {"median_free_path_nm": 13, "median_speed_km_per_s": 2.8, "median_lifetime_ps": 4.7, "percent_of_heat_capacity_that_carries_half_the_heat": 2.0}, "heat_carriers_along_the_best_direction": {"median_speed_km_per_s": 2.3, "median_lifetime_ps": 4.4, "percent_of_heat_capacity_that_carries_half_the_heat": 1.4}, "heat_carriers_along_the_worst_direction": {"median_speed_km_per_s": 1.9, "median_lifetime_ps": 7.6, "percent_of_heat_capacity_that_carries_half_the_heat": 0.33}, "frequency_below_which_heat_is_carried_cm-1": {"50%": 71, "90%": 265}, "percent_of_heat_by_frequency_cm-1": {"0 to 50": 36, "50 to 100": 28, "100 to 150": 15, "150 to 200": 7, "200 to 250": 3, "250 to 300": 6, "300 to 350": 1, "350 to 400": 1, "over 400": 4}, "percent_of_heat_by_branch": {"1": 15, "2": 23, "3": 23, "4": 4, "5": 2, "6": 2, "7 to 36": 31}, "modes_that_carry_the_most_heat": [{"branch": 2, "at": "q = (1/9, 0, 0)", "equivalent_wavevectors": 6, "frequency_cm-1": 21, "speed_km_per_s": 3.0, "lifetime_ps": 74, "percent_of_heat": 5.9}, {"branch": 3, "at": "q = (1/9, 0, 0)", "equivalent_wavevectors": 6, "frequency_cm-1": 38, "speed_km_per_s": 5.4, "lifetime_ps": 24, "percent_of_heat": 5.8}, {"branch": 3, "at": "q = (0, 1/9, 1/3)", "equivalent_wavevectors": 6, "frequency_cm-1": 41, "speed_km_per_s": 4.7, "lifetime_ps": 13, "percent_of_heat": 2.0}, {"branch": 3, "at": "q = (1/9, 1/9, 1/3)", "equivalent_wavevectors": 12, "frequency_cm-1": 66, "speed_km_per_s": 4.9, "lifetime_ps": 7.0, "percent_of_heat": 1.9}, {"branch": 1, "at": "q = (1/9, 0, 1/3)", "equivalent_wavevectors": 6, "frequency_cm-1": 23, "speed_km_per_s": 2.8, "lifetime_ps": 28, "percent_of_heat": 1.5}, {"branch": 3, "at": "q = (1/9, 0, 1/3)", "equivalent_wavevectors": 6, "frequency_cm-1": 43, "speed_km_per_s": 4.8, "lifetime_ps": 8.8, "percent_of_heat": 1.5}, {"branch": 3, "at": "q = (1/9, 1/9, 0)", "equivalent_wavevectors": 6, "frequency_cm-1": 64, "speed_km_per_s": 5.0, "lifetime_ps": 9.2, "percent_of_heat": 1.4}, {"branch": 1, "at": "q = (1/9, 0, 0)", "equivalent_wavevectors": 6, "frequency_cm-1": 14, "speed_km_per_s": 2.1, "lifetime_ps": 37, "percent_of_heat": 1.4}], "heat_capacity_weighted_anharmonic_linewidth_percent_of_frequency": 2.1, "cubic_forces_at_classical_thermal_displacements_percent_of_harmonic": 22, "four_phonon_percent_of_heat_carrying_phonons_scattering": 17, "tunnelling_percent_of_conductivity": 8}, "ground_state": {"method": "r²SCAN", "program": "dft", "energy_above_hull_meV_per_atom": 0, "magnetic_order": "none"}, "notes_on_the_results": {"notes": ["The conductivity would be 23% higher without four-phonon scattering, and 1% lower in the relaxation-time approximation.", "Our own correction for the longest sound waves, which phono3py's mesh samples poorly, gives 9% of the conductivity.", "The grains' walls are taken to scatter every phonon. The conductivity in grains includes 0.32 W/(m K) of tunnelling, which was calculated again with the walls' scattering added to the modes' widths. The values by axis within one grain include tunnelling.", "Tunnelling isn't calculated again for the mean values without four-phonon scattering and with one isotope of each element, but is held at 0.32 W/(m K).", "By the fitted force constants, the lowest optical mode at Γ is 100 cm⁻¹, moving the atoms mostly perpendicular to c, with 82% of its kinetic energy on K and 17% on Pd (15% on Pd2); and the lowest mode of the waves that double the cell, at q = (0, 0, 3/2), is 34 cm⁻¹, moving the atoms mostly perpendicular to c, with 82% of its kinetic energy on Pd (62% on Pd2 and 20% on Pd1) and 17% on O. Under 40 cm⁻¹ the fit can be off by tens of cm⁻¹, and can hide a weak instability. A mode can be low because its atoms are heavy, so these shares needn't show which atom is held most loosely.", "A separate calculation of its harmonic spectrum, by frozen waves, found no imaginary mode at its own wavevectors.", "The remaining notes are on the crystal's structure and ground state.", "In our tests on compounds of Rh, Ir, Pd, Pt or Au with oxygen or a halogen, so narrow a gap in r²SCAN was typically 45 to 65% narrower than HSE06's, which may itself be too wide."]}, "run_times": {"this_property": ["Drawing of randomly displaced supercells: 1 s on 4 vCPUs (AMD EPYC).", "r²SCAN single point, 11 runs: from 11 s (48 atoms, 12 k-points) to 40 s (60 atoms, 18 k-points) on 16 vCPUs (AMD EPYC), summing to 3.5 min.", "r²SCAN single point, 2 runs (36 atoms, 12 k-points): 37 s each on 4 vCPUs (AMD EPYC).", "r²SCAN single point, 69 runs: from 9 s (48 atoms, 9 k-points) to 24 s (60 atoms, 12 k-points) on 16 vCPUs (AMD EPYC), summing to 17 min.", "r²SCAN single point, 12 runs (36 atoms): from 21 s (9 k-points) to 26 s (12 k-points) on 4 vCPUs (AMD EPYC), summing to 4.9 min.", "r²SCAN DFPT permittivity and Born charges with their ground state (12 atoms, 100 k-points, further k-points of its own for the field's response): 22 s on 16 vCPUs (AMD EPYC).", "phono3py and FourPhonon, phonon Boltzmann transport with three-phonon scattering and randomly sampled four-phonon processes, after a fit of force constants to given forces (12 atoms, 729 three-phonon q-points): 3.4 min on 16 vCPUs (AMD EPYC).", "Together these used 6.9 vCPU-hours."]}}